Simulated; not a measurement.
{"material": "amorphous Al₀.₉P₀.₁O₁.₆ on Ge", "family": "amorphous insulators on silicon, germanium and other cubic channels", "design": {"channel": "Ge", "host": "Al", "guest": "P", "share": 0.1, "nitrogen": 0}, "what": "one cell of amorphous Al₀.₉P₀.₁O₁.₆", "formula": "Al43O77P5", "method": "Quenched from the melt with the learned potential PET-MAD, which also gave the vibrations, and relaxed with its cell in r²SCAN (our DFT code). The gap with vibrations is from one snapshot, so its difference from the gap at rest is noisy. A gap is at Γ. It passes over one filled level for every 20 anions, and up to as many empty ones that are spread over fewer than ten atoms. Our DFT code is version 0.2.0, and VASP is version 6.6.1, in our patched build r10. PET-MAD gives forces in two ways, as the gradient of its energy and by a quicker direct prediction, which needn't agree with it. This cell was quenched with the gradient, and the glasses in the method's own check against measurements with the direct forces. The optical permittivity is from r²SCAN in VASP.", "check_against_measurements": {"summary": "This method failed its check, against internal photoemission from one group on 12 channels and photoemission from seven groups on silicon. Between channels, a change in the insulator's conduction edge over the channel's valence edge was 0.68 eV off (root mean square), where 0.5 was allowed and predicting no change gives 0.70. A change of insulator was 0.69 eV off for electrons, against 0.64, and 0.87 for holes, against 0.92. Without silica, both were about twice as far off as predicting no change. Against internal photoemission, the conduction edges of insulators other than silica lay 0.5 eV too low on silicon, on average, and 0.5 eV too high on germanium. Barriers for holes were 0.7 eV too high on average, and Al₂O₃'s and HfO₂'s on silicon 0.9 to 2.3 eV too high. Nine of the alloy channels weren't compared, SiGe among them. The channel's gap, which the barrier for electrons subtracts, is unchecked, as are the density, the permittivity and the bonds.", "properties": {}}, "caveats": ["By our own rule, a cell is partly crystallised if its cations' strongest Bragg peak is over half a perfect crystal's. Glassy ones have 0.15 to 0.4 of it, and some lie between.", "The hybrid's gaps of these glasses can miss those of real films by about 2 eV either way. Silica's is 9.9 eV against a measured 8.9 (Afanas'ev and Stesmans, 2000)."], "quench_ps": 13.8, "partly_crystallised": false, "density_g_cm3": 2.647, "optical_permittivity_zz": 2.419, "gap_ev": {"r2scan": 4.597, "hse06": 5.685, "dielectric_dependent_pbe0": 8.098, "dielectric_dependent_pbe0_with_vibrations": 7.816}, "cations": {"Al": {"anions_around": 4.395, "median_bond_angstrom": 1.795}, "P": {"anions_around": 4.0, "median_bond_angstrom": 1.531}}, "largest_force_left_ev_angstrom": 0.05, "structure_from_learned_potential": {"lattice_angstrom": [[11.715, 0.0, 0.0], [0.0, 11.715, 0.0], [0.0, 0.0, 11.715]], "sites_fractional": [["Al", 0.8728, 0.0353, 0.047], ["O", 0.3986, 0.5359, 0.6555], ["O", 0.1193, 0.7362, 0.9822], ["O", 0.3561, 0.8929, 0.3864], ["Al", 0.8675, 0.5844, 0.7785], ["Al", 0.728, 0.9612, 0.8183], ["O", 0.7224, 0.6087, 0.7528], ["Al", 0.6617, 0.0781, 0.168], ["Al", 0.3801, 0.3552, 0.384], ["Al", 0.3493, 0.9064, 0.5375], ["Al", 0.0353, 0.2258, 0.0839], ["O", 0.9251, 0.5665, 0.6338], ["O", 0.8348, 0.3866, 0.5344], ["O", 0.3585, 0.2687, 0.5052], ["O", 0.89, 0.4614, 0.863], ["Al", 0.5136, 0.828, 0.092], ["Al", 0.0625, 0.7144, 0.8403], ["O", 0.8568, 0.1799, 0.5758], ["Al", 0.2728, 0.7179, 0.2264], ["Al", 0.2438, 0.0924, 0.7127], ["O", 0.7935, 0.1302, 0.1268], ["Al", 0.5633, 0.6156, 0.1499], ["O", 0.7214, 0.9861, 0.492], ["O", 0.3654, 0.0877, 0.0026], ["O", 0.9995, 0.7838, 0.3561], ["O", 0.124, 0.5974, 0.7624], ["O", 0.6115, 0.0812, 0.3157], ["P", 0.8911, 0.7098, 0.3454], ["O", 0.5792, 0.1638, 0.5465], ["O", 0.1809, 0.6129, 0.5547], ["O", 0.2318, 0.4195, 0.417], ["O", 0.3186, 0.6745, 0.3628], ["O", 0.188, 0.2425, 0.0787], ["Al", 0.6757, 0.9497, 0.3553], ["O", 0.0574, 0.1679, 0.217], ["O", 0.0669, 0.3462, 0.8474], ["O", 0.1224, 0.8044, 0.7315], ["O", 0.6995, 0.7789, 0.6233], ["O", 0.3061, 0.572, 0.9792], ["Al", 0.4519, 0.0073, 0.7377], ["Al", 0.3923, 0.6884, 0.9194], ["O", 0.3356, 0.6999, 0.7846], ["O", 0.1261, 0.991, 0.3646], ["Al", 0.8584, 0.0279, 0.5537], ["Al", 0.48, 0.3229, 0.1754], ["Al", 0.1667, 0.3183, 0.739], ["O", 0.1837, 0.208, 0.637], ["Al", 0.4356, 0.0816, 0.1356], ["Al", 0.2193, 0.2105, 0.2356], ["Al", 0.6347, 0.0261, 0.6118], ["O", 0.5872, 0.8336, 0.3854], ["O", 0.4019, 0.8339, 0.9814], ["O", 0.4228, 0.7648, 0.1989], ["O", 0.3105, 0.0761, 0.2248], ["O", 0.983, 0.9259, 0.5664], ["O", 0.5933, 0.0194, 0.7713], ["Al", 0.2797, 0.5565, 0.4503], ["O", 0.7423, 0.9353, 0.2219], ["O", 0.1662, 0.9605, 0.9842], ["Al", 0.4374, 0.6846, 0.6527], ["Al", 0.7914, 0.8197, 0.1426], ["O", 0.9111, 0.5908, 0.395], ["O", 0.4736, 0.4836, 0.8499], ["O", 0.5225, 0.4652, 0.1301], ["O", 0.3409, 0.3061, 0.2433], ["Al", 0.0914, 0.8576, 0.0746], ["Al", 0.4337, 0.4807, 0.9981], ["O", 0.3927, 0.1401, 0.7033], ["Al", 0.4563, 0.7569, 0.3563], ["Al", 0.0993, 0.93, 0.6587], ["O", 0.1884, 0.613, 0.1761], ["O", 0.5022, 0.6363, 0.0106], ["O", 0.8554, 0.7047, 0.2195], ["O", 0.4829, 0.9518, 0.5988], ["P", 0.8543, 0.2694, 0.4808], ["O", 0.9934, 0.1132, 0.9899], ["Al", 0.4577, 0.2322, 0.6077], ["O", 0.7091, 0.8117, 0.8318], ["Al", 0.6637, 0.7382, 0.4836], ["Al", 0.105, 0.0741, 0.9004], ["O", 0.9566, 0.3401, 0.0295], ["P", 0.4177, 0.4381, 0.7415], ["P", 0.9925, 0.4161, 0.9294], ["O", 0.3971, 0.3328, 0.0187], ["O", 0.5126, 0.6845, 0.5099], ["Al", 0.0078, 0.9201, 0.4157], ["O", 0.9222, 0.0423, 0.4031], ["Al", 0.6136, 0.2058, 0.3996], ["Al", 0.1696, 0.5972, 0.0342], ["O", 0.7803, 0.0064, 0.6859], ["Al", 0.1976, 0.2975, 0.5078], ["O", 0.327, 0.7691, 0.5919], ["Al", 0.2217, 0.6986, 0.6832], ["O", 0.7774, 0.9826, 0.9516], ["O", 0.2143, 0.1789, 0.8588], ["O", 0.7989, 0.7726, 0.415], ["O", 0.5299, 0.3162, 0.337], ["Al", 0.0364, 0.1409, 0.3622], ["O", 0.4246, 0.4892, 0.4388], ["O", 0.3246, 0.9677, 0.8019], ["Al", 0.8361, 0.5312, 0.5134], ["O", 0.1986, 0.8503, 0.1917], ["O", 0.5419, 0.7182, 0.7528], ["O", 0.5585, 0.6249, 0.3001], ["O", 0.9198, 0.7033, 0.8429], ["Al", 0.5546, 0.5542, 0.4316], ["O", 0.231, 0.9806, 0.5967], ["O", 0.1164, 0.3951, 0.6155], ["O", 0.3032, 0.3805, 0.7714], ["Al", 0.0762, 0.5351, 0.6324], ["O", 0.4996, 0.3532, 0.685], ["O", 0.7556, 0.2494, 0.3976], ["Al", 0.2994, 0.2274, 0.9779], ["O", 0.5409, 0.1883, 0.139], ["O", 0.0933, 0.0362, 0.76], ["O", 0.0608, 0.5142, 0.9805], ["O", 0.9678, 0.2683, 0.4173], ["Al", 0.2511, 0.9555, 0.2949], ["O", 0.6949, 0.5775, 0.4863], ["P", 0.6718, 0.7285, 0.7412], ["Al", 0.3149, 0.9539, 0.9478], ["O", 0.1751, 0.2062, 0.3861], ["O", 0.6493, 0.7524, 0.1145], ["O", 0.5384, 0.9729, 0.1224], ["O", 0.9395, 0.8937, 0.0937]]}, "structure_after_r2scan": {"lattice_angstrom": [[11.451, 0.091, 0.037], [0.091, 11.893, 0.091], [0.037, 0.091, 11.734]], "sites_fractional": [["Al", 0.8725, 0.0332, 0.0457], ["O", 0.4114, 0.5333, 0.6559], ["O", 0.1187, 0.7361, 0.9818], ["O", 0.3562, 0.8907, 0.3854], ["Al", 0.8632, 0.5857, 0.7828], ["Al", 0.727, 0.9646, 0.817], ["O", 0.7151, 0.6143, 0.7608], ["Al", 0.6624, 0.0759, 0.169], ["Al", 0.378, 0.357, 0.3811], ["Al", 0.3484, 0.9055, 0.5359], ["Al", 0.0316, 0.2231, 0.0841], ["O", 0.921, 0.564, 0.6386], ["O", 0.8362, 0.3856, 0.5339], ["O", 0.3572, 0.2757, 0.5066], ["O", 0.885, 0.4655, 0.87], ["Al", 0.5169, 0.8288, 0.0923], ["Al", 0.0586, 0.715, 0.8424], ["O", 0.8531, 0.1791, 0.5762], ["Al", 0.2708, 0.7197, 0.2266], ["Al", 0.2379, 0.094, 0.7076], ["O", 0.7965, 0.127, 0.1289], ["Al", 0.5644, 0.6123, 0.148], ["O", 0.7216, 0.9833, 0.4917], ["O", 0.3663, 0.087, 0.9965], ["O", 0.0086, 0.785, 0.3621], ["O", 0.1189, 0.5996, 0.7637], ["O", 0.6132, 0.0798, 0.3164], ["P", 0.9002, 0.7104, 0.3517], ["O", 0.5792, 0.1621, 0.5438], ["O", 0.182, 0.6122, 0.5572], ["O", 0.2261, 0.4224, 0.4137], ["O", 0.3164, 0.6756, 0.363], ["O", 0.1875, 0.2396, 0.0758], ["Al", 0.6758, 0.9476, 0.3565], ["O", 0.0561, 0.1711, 0.2191], ["O", 0.0683, 0.354, 0.8492], ["O", 0.1183, 0.8049, 0.7338], ["O", 0.6999, 0.7783, 0.6242], ["O", 0.3077, 0.5719, 0.9818], ["Al", 0.4482, 0.0065, 0.7332], ["Al", 0.3952, 0.6875, 0.9184], ["O", 0.332, 0.691, 0.785], ["O", 0.1277, 0.9933, 0.3628], ["Al", 0.8584, 0.0293, 0.5527], ["Al", 0.4799, 0.3205, 0.173], ["Al", 0.1666, 0.3175, 0.7392], ["O", 0.1756, 0.21, 0.6351], ["Al", 0.4354, 0.0818, 0.1297], ["Al", 0.2189, 0.2114, 0.2343], ["Al", 0.6338, 0.0255, 0.61], ["O", 0.589, 0.831, 0.3851], ["O", 0.4056, 0.8322, 0.979], ["O", 0.4228, 0.7654, 0.1978], ["O", 0.3107, 0.0762, 0.2213], ["O", 0.9828, 0.9256, 0.5663], ["O", 0.5903, 0.0213, 0.7688], ["Al", 0.2765, 0.556, 0.4468], ["O", 0.7437, 0.9314, 0.2234], ["O", 0.166, 0.9594, 0.9818], ["Al", 0.4362, 0.6822, 0.6538], ["Al", 0.7948, 0.8163, 0.1467], ["O", 0.9226, 0.5924, 0.4018], ["O", 0.4796, 0.4764, 0.8503], ["O", 0.522, 0.4631, 0.1309], ["O", 0.3372, 0.3087, 0.2412], ["Al", 0.0928, 0.8563, 0.0719], ["Al", 0.4363, 0.4781, 0.9973], ["O", 0.389, 0.1385, 0.698], ["Al", 0.457, 0.7557, 0.3549], ["Al", 0.0974, 0.9303, 0.6616], ["O", 0.1834, 0.6189, 0.1779], ["O", 0.5081, 0.6315, 0.0071], ["O", 0.8649, 0.7058, 0.226], ["O", 0.4825, 0.9521, 0.596], ["P", 0.8546, 0.2695, 0.4824], ["O", 0.993, 0.1132, 0.9908], ["Al", 0.4578, 0.2327, 0.6071], ["O", 0.707, 0.8175, 0.8316], ["Al", 0.6652, 0.7368, 0.4857], ["Al", 0.1049, 0.075, 0.899], ["O", 0.9541, 0.3397, 0.0309], ["P", 0.4244, 0.4344, 0.7415], ["P", 0.9915, 0.4186, 0.9335], ["O", 0.3978, 0.3313, 0.0168], ["O", 0.5112, 0.6837, 0.5091], ["Al", 0.0096, 0.9216, 0.4166], ["O", 0.9225, 0.0449, 0.4045], ["Al", 0.6139, 0.2036, 0.3971], ["Al", 0.1681, 0.5977, 0.037], ["O", 0.7819, 0.0061, 0.6846], ["Al", 0.1922, 0.3002, 0.5059], ["O", 0.3247, 0.7715, 0.5943], ["Al", 0.2179, 0.6988, 0.6834], ["O", 0.7763, 0.9887, 0.9483], ["O", 0.2115, 0.181, 0.8548], ["O", 0.8042, 0.7711, 0.4203], ["O", 0.5288, 0.3121, 0.333], ["Al", 0.0399, 0.1399, 0.3641], ["O", 0.4244, 0.4884, 0.4349], ["O", 0.3205, 0.9681, 0.8001], ["Al", 0.8395, 0.5289, 0.5149], ["O", 0.1989, 0.8528, 0.1896], ["O", 0.5356, 0.7292, 0.7544], ["O", 0.559, 0.6244, 0.2982], ["O", 0.9137, 0.7023, 0.8465], ["Al", 0.5546, 0.5561, 0.4312], ["O", 0.2286, 0.9819, 0.5955], ["O", 0.1168, 0.398, 0.6168], ["O", 0.3058, 0.3798, 0.769], ["Al", 0.0761, 0.5352, 0.6363], ["O", 0.5059, 0.3471, 0.6862], ["O", 0.7564, 0.2526, 0.3967], ["Al", 0.2998, 0.2281, 0.9732], ["O", 0.5412, 0.1858, 0.1367], ["O", 0.089, 0.0365, 0.76], ["O", 0.0592, 0.5133, 0.9871], ["O", 0.9731, 0.2666, 0.4225], ["Al", 0.2532, 0.9557, 0.2909], ["O", 0.6971, 0.578, 0.486], ["P", 0.669, 0.7346, 0.7442], ["Al", 0.3179, 0.9533, 0.9457], ["O", 0.1796, 0.2057, 0.3863], ["O", 0.6532, 0.7507, 0.1143], ["O", 0.539, 0.9718, 0.1219], ["O", 0.9384, 0.8913, 0.0913]]}, "run_times": ["r²SCAN and HSE06 on the channel's crystal in our DFT code (8 atoms): 44 s on 16 vCPUs (Intel Xeon).", "melt and quench of the insulator on the channel with PET-MAD, 10 runs (255 atoms): 787 to 2,068 s each on 16 vCPUs (AMD EPYC, Intel Xeon).", "r²SCAN relaxation of the stack in our DFT code, 10 runs (255 atoms): 232 to 495 s each on 16 vCPUs (AMD EPYC, Intel Xeon).", "melt, quench and vibrations of the glass with PET-MAD, on its energy's gradient, 6 runs (125 atoms): 3,792 to 4,442 s each on 4 vCPUs (AMD EPYC).", "r²SCAN relaxation of the glass in our DFT code, 6 runs (125 atoms): 90 to 235 s each on 16 vCPUs (AMD EPYC, Intel Xeon).", "levels of the glass in our DFT code, once with HSE06 and twice with dielectric-dependent PBE0, 6 runs (125 atoms): 140 to 369 s each on 16 vCPUs (AMD EPYC, Intel Xeon)."]}